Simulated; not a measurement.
{"formula": "Sn4Se3S", "space_group": "Pmn2_1", "property": "spin–orbit splittings at the band edges", "method": {"name": "r²SCAN with spin–orbit coupling", "program": "dft", "known_error": "In our tests on 11 semiconductors with no atom heavier than tellurium, r²SCAN's split-off energies were typically 5% under the measured ones (in Carrier and Wei, arXiv:cond-mat/0403409), while its gaps are usually too narrow, and its spin splittings have had only one test against measurement (Sakano et al., arXiv:1205.3005)."}, "notes": ["The bands, and so the gap, were made self-consistent with spin–orbit coupling, with no atom moved.", "Coordinates of k are in the reciprocal axes of the conventional cell."], "caution": "The crystal's structure or ground state is in some doubt; see the notes after the results.", "structure": {"cell": {"a": 11.904, "b": 6.055, "c": 6.002}, "sites": [["Sn", "2a", 0, 0.2354, 0], ["Sn", "2a", 0, 0.7714, 0.4816], ["Sn", "4b", 0.2455, 0.7644, 0.0001], ["Se", "2a", 0, 0.2334, 0.5262], ["Se", "4b", 0.2495, 0.7683, 0.5235], ["S", "2a", 0, 0.7989, 0.0332]], "relaxed_in": "r²SCAN+rVV10", "starting_structure": "a calculated one from the Alexandria database"}, "values": {"r²SCAN_gap_without_the_coupling_eV": 0.51, "r²SCAN_gap_with_the_coupling_eV": 0.41, "valence_top_at": "near k = (0.14, 0.46, 0.43)", "conduction_bottom_at": "near k = (0.19, 0.49, 0.45)", "valence_spin_splitting_meV": 57, "conduction_spin_splitting_meV": 77}, "measured": ["Measured on Sn4Se3S (alloy, Pnma): band gap 0.94 eV (300 K).", "Measured on Sn4Se3S (alloy, Pnma): band gap 0.99 eV (77 K)."], "ground_state": {"method": "r²SCAN+rVV10", "program": "dft", "energy_above_hull_meV_per_atom": 56, "magnetic_order": "none"}, "notes_on_the_results": {"notes": ["Without the coupling, neither edge is a threefold level that lies clear of the other bands, so no split-off energy is given.", "Spins at the valence edge: the band's two branches lie 57 meV apart. The edge lies 0.110 Å⁻¹ from the zone-boundary point k = (0, 0.5, 0.5), where time reversal makes them meet, and 188 meV higher than the band there. That is more than the splitting, so the edge has been moved by something else, and no linear coefficient describes it.", "Spins at the conduction edge: the band's two branches lie 77 meV apart. The edge lies 0.114 Å⁻¹ from the zone-boundary point k = (0, 0.5, 0.5), where time reversal makes them meet, and 341 meV lower than the band there. That is more than the splitting, so the edge has been moved by something else, and no linear coefficient describes it.", "The remaining notes are on the crystal's structure and ground state.", "Another structure of this formula, one from OQMD in space group Pm, lies 53 meV per atom below the crystal.", "In r²SCAN+rVV10, a gap as narrow as this crystal's is often half the real one, or less."]}, "run_times": {"this_property": ["r²SCAN single point, 2 runs (16 atoms): 30 s (24 k-points) and 58 s (100 k-points) on 4 vCPUs (Intel Xeon).", "r²SCAN single point with band energies, 4 runs (16 atoms, 75 k-points): from 26 s (bands at 40 k-points) to 51 s (bands at 39 k-points) on 16 vCPUs (Intel Xeon), summing to 2.7 min.", "r²SCAN+SOC single point with band energies (16 atoms, 48 k-points, with a search for the band edges over many further k-points): 4.9 min on 16 vCPUs (Intel Xeon).", "Together these used 2.1 vCPU-hours."]}}